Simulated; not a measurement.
{"formula": "Fe4GaAl5", "space_group": "Pmmm", "property": "relaxed structure and formation energy", "method": {"name": "r²SCAN", "program": "dft", "known_error": "On magnetic metals in our tests, it missed measured formation enthalpies by 0.08 eV per atom and volumes by 2% on average. Its competing phases and elements may have used any of our builds. Put on one zero, their energies agreed within 0.13 meV per atom in nine of ten, but about one magnetic run in fifty ended in another state."}, "notes": ["A learned potential took the relaxation's first steps, and DFT finished it. No distortion of lower symmetry was looked for, except any that an order of spins or orbitals brings, so the crystal may be unstable against one.", "The hull is built from a list of measured and predicted phases of these elements, in the same method. Most of those were relaxed by a learned potential and then loosely by DFT, which in a few left the potential's cell as it was.", "In our tests the cohesive energies of 22 transition metals missed by 0.4 eV per atom on average, and a compound carries its elements' errors in proportion.", "The states at the Fermi level are averaged over about 0.1 eV.", "A label such as Fe1 counts that element's sites, in the structure's order.", "The formation energy is relative to ferromagnetic bcc Fe, α-Ga and fcc Al.", "Our list of phases has no other structure of this formula, so none was compared.", "r²SCAN puts the magnetic metals Cr, Fe and Co too low in energy beside many of their compounds, so one that has been made can seem unstable, most of all where that element is among its competing phases. In our tests, the formation energies of CoSb, Co₂P, Zr₂Co, HfCo₂, FeGe, FeSi and Cr₃Si lay about 0.1 to 0.2 eV per atom above measured ones, but those of Pt's alloys with Cr or Fe (CrPt₃, FePt, FePt₃ and Fe₃Pt) lay about as far below.", "r²SCAN can give a metal moments that are too large, or that the real one lacks, and can choose the wrong order."], "values": {"formation_energy_eV_per_atom": -0.14, "energy_above_hull_meV_per_atom": 91, "cohesive_energy_eV_per_atom": 4.09, "band_gap_eV": 0.0, "states_at_fermi_level_per_eV_per_atom": 0.38, "unenhanced_sommerfeld_coefficient_mJ_per_K2_per_mol_of_atoms": 0.89, "density_g_per_cm3": 5.49, "volume_Å3_per_atom": 12.94, "magnetic_order": "antiferromagnetic", "kind_of_order_is_decided_in_this_method": true, "net_moment_μB_per_formula_unit": 0.0, "dimensions_of_bonding": 3, "is_polar": false, "nearest_neighbours_Å": {"Fe–Al": 2.48, "Fe–Fe": 2.51, "Ga–Al": 2.68}, "neighbours": {"Fe1": "8 Al (4 at 2.48 and 4 at 2.58 Å), 1 Ga at 2.76 Å and 3 Fe (1 at 2.85 and 2 at 2.96 Å)", "Fe2": "4 Fe (1 at 2.51, 1 at 2.85 and 2 at 2.96 Å) and 8 Al (4 at 2.51 and 4 at 2.61 Å)", "Ga": "8 Al at 2.68 Å, 2 Fe at 2.76 Å and 4 Ga (2 at 2.96 and 2 at 3.19 Å)", "Al1": "8 Fe at 2.51 Å and 4 Al (2 at 2.71 and 2 at 2.96 Å)", "Al2": "4 Fe at 2.48 Å, 6 Al (1 at 2.60 and 5 at 2.96 to 3.19 Å) and 4 Ga at 2.68 Å", "Al3": "8 Fe (4 at 2.58 and 4 at 2.61 Å) and 4 Al (1 at 2.60, 1 at 2.71 and 2 at 2.96 Å)"}, "lowest_mixture_of_other_formulas": [{"formula": "Fe3Al4", "space_group": "C2/m", "share_of_atoms": 0.817, "formation_energy_eV_per_atom": -0.251, "structure_is_by_analogy": true}, {"formula": "FeGa3", "space_group": "P4_2/mnm", "share_of_atoms": 0.133, "formation_energy_eV_per_atom": -0.103, "structure_is_from": "the Materials Project"}, {"formula": "FeAl2", "space_group": "I4/mmm", "share_of_atoms": 0.05, "formation_energy_eV_per_atom": -0.251, "structure_is_by_analogy": true}], "energy_above_that_mixture_meV_per_atom": 91}, "structure": {"cell": {"a": 2.958, "b": 3.186, "c": 13.724}, "sites": [["Fe", "2q", 0, 0, 0.2011], ["Fe", "2q", 0, 0, 0.4086], ["Ga", "1a", 0, 0, 0], ["Al", "1h", 0.5, 0.5, 0.5], ["Al", "2t", 0.5, 0.5, 0.1137], ["Al", "2t", 0.5, 0.5, 0.3029]], "relaxed_in": "r²SCAN", "before_relaxation": {"source": "a calculated one from the Alexandria database", "space_group": "P4/mmm", "cell": {"a": 2.951, "c": 14.478}, "sites": [["Fe", "2g", 0, 0, 0.2063], ["Fe", "2g", 0, 0, 0.4049], ["Ga", "1a", 0, 0, 0], ["Al", "1d", 0.5, 0.5, 0.5], ["Al", "2h", 0.5, 0.5, 0.1232], ["Al", "2h", 0.5, 0.5, 0.3073]]}}, "notes_on_the_results": {"notes": ["The crystal's relaxation began in space group P4/mmm with 10 atoms in the primitive cell, and didn't keep that symmetry."]}, "run_times": {"relaxation_and_ground_state": ["The learned potential PET-OMat, first guess at the structure, which DFT may not use (10 atoms): 8 s on 4 vCPUs (Intel Xeon).", "r²SCAN single point, 6 runs (spin-polarised): from 13 s (20 atoms, 128 k-points, light settings) to 2.3 min (10 atoms, 64 k-points) on 4 vCPUs, summing to 6.2 min.", "r²SCAN single point (20 atoms, 128 k-points, spin-polarised, light settings): 94 s on 16 vCPUs (Intel Xeon 6975P-C).", "r²SCAN relaxation, 11 runs (spin-polarised): from 36 s (10 atoms, 288 k-points, 10 steps) to 2.2 min (20 atoms, 144 k-points, 13 steps) on 4 vCPUs, summing to 15 min.", "r²SCAN relaxation, 3 runs (spin-polarised): from 9 s (10 atoms, 288 k-points, 2 steps) to 18 s (20 atoms, 160 k-points, 4 steps) on 16 vCPUs, summing to 40 s.", "r²SCAN single point, 38 runs: from 6 s (10 atoms, 256 k-points, light settings) to 2.2 min (10 atoms, 256 k-points, spin-polarised, light settings) on 4 vCPUs, summing to 17 min.", "r²SCAN single point, 3 runs (20 atoms, 128 k-points, spin-polarised, light settings): 6 to 23 s each on 16 vCPUs (AMD EPYC), summing to 41 s.", "r²SCAN single point, with its SCF unconverged (20 atoms, 128 k-points, spin-polarised, light settings): 4.2 min on 4 vCPUs (Intel Xeon 6975P-C).", "r²SCAN single point with band energies (20 atoms, 392 k-points, bands at 178 k-points, spin-polarised): 4 s on one H100 GPU.", "Together these used 3.6 vCPU-hours and 4 s of an H100."]}}